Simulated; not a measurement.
{"formula": "La2Ir2In", "space_group": "P4/mbm", "property": "optical response and colour of a metal", "method": {"name": "r²SCAN", "program": "dft", "known_error": "In our tests on 21 metals, its reflectance near 633 nm missed the measured one by 4 percentage points in the median, but by 19 to 28 in copper, TiN and AuAl₂, and in an earlier test by 38 in VN."}, "notes": ["The spectrum is that of independent particles, without local fields or spin–orbit coupling. The free electrons' damping isn't calculated, but taken as 0.1 eV. The transitions between bands are smeared by 0.1 eV, and their lifetimes, which would smooth peaks and dips, are left out.", "A reflectance is a flat surface's at normal incidence, and the colour is that of its mirror reflection in daylight. They and ε are means over polarisations. The film is free-standing and has that mean ε, and the sunlight is AM1.5G. The sphere is far smaller than the wavelength, and a value for a range is a mean over photon energy.", "r²SCAN misplaces the f levels of La, so the transitions from or to them are unreliable.", "The lowest plasmon is taken as the first energy at which ε₁ rises through zero with an ε₂ under 2, or under 5 if that zero is sharp. The strongest peak of energy loss can lie far higher. Over 8 eV ε₁ often grazes zero, so the plasmon can be many eV wide, and another zero could have counted. Its energy hasn't been tested against measurement."], "caution": "The crystal's structure or ground state is in some doubt; see the notes after the results.", "structure": {"cell": {"a": 7.638, "c": 4.083}, "sites": [["La", "4g", 0.1786, 0.6786, 0], ["Ir", "4h", 0.3754, 0.8754, 0.5], ["In", "2b", 0, 0, 0.5]], "relaxed_in": "r²SCAN", "starting_structure": "a calculated one from the Alexandria database"}, "values": {"unscreened_plasma_energy_of_free_electrons_eV": 3.11, "least_unscreened_plasma_energy_over_polarisations_eV": 2.72, "polarisation_of_plasmon_and_onset": "along c", "lowest_plasmon_eV": 12.89, "interband_onset_eV": null, "reflectance_percent": {"450 nm": 55, "550 nm": 57, "633 nm": 58, "650 nm": 60}, "permittivity_at_633_nm": {"ε1": -2.7, "ε2": 23}, "interband_ε2": {"0.5 eV": 57, "0.75 eV": 57, "1 eV": 45, "1.25 eV": 37, "1.5 eV": 33, "2 eV": 22, "3 eV": 15, "5 eV": 6.8}, "plasmonic_quality_−ε1/ε2_at_633_nm": 0.12, "colour_CIELAB": {"L*": 80, "a*": 1, "b*": 2, "C*": 2}, "sunlight_absorbed_by_an_opaque_piece_percent": 40, "daylight_through_a_10_nm_film_percent": 21, "width_of_hyperbolic_range_eV": 0.0, "absorption_of_a_small_sphere_in_water_um2_per_um3": {"400 to 700 nm": 14, "700 to 1350 nm": 3.8}, "mean_interband_ε2_from_800_to_2500_nm": 46}, "ground_state": {"method": "r²SCAN", "program": "dft", "energy_above_hull_meV_per_atom": 77, "magnetic_order": "none"}, "notes_on_the_results": {"notes": ["The free electrons' plasma energy is 3.11 eV (2.7 across c and 3.8 along c). The plasmon is given for light polarised along c, where the crystal conducts best. That polarisation's ε₁ first rises through zero at 0.70 eV, but with an ε₂ of 27 that is too damped to count as a plasmon. The lowest zero that is sharp, or has little loss, is the plasmon at 12.89 eV.", "For light polarised along c, the ε₂ of the transitions between bands is already over 1 at 0.3 eV, the lowest energy that is looked at, so no onset is given. A clear window, in which it stays under 1 just above the plasmon, is looked for only where the plasmon lies under 5 eV.", "At 633 nm, by axis, ε is −4.6 + 21i across c and 0.95 + 26i along c.", "The absorption of a small sphere of it in water has no strong, clear peak between 0.5 and 5 eV, but rises to 78 μm² per μm³ by 5 eV. The sphere's plasmon needs ε₁ near −3.5 and a small ε₂.", "From 0.91 eV to 2.38 eV, ε₁ is negative for one polarisation and positive for another, and that is the widest of several such stretches. But to count as hyperbolic it has to be larger in size than ε₂ in both, and no such range is 0.05 eV wide. Within that stretch it comes nearest at 1.32 eV, where ε is −8.5 + 37i across c and 18 + 32i along c.", "The remaining notes are on the crystal's structure and ground state.", "Another structure of this formula, one from Alexandria in space group C2/c, lies 76 meV per atom below the crystal."]}, "run_times": {"this_property": ["r²SCAN single point with independent-particle optics (10 atoms, 252 k-points, 63-point k-mesh for the optics, 206 bands, k·p interpolation between the k-points): 5.9 min on 4 vCPUs (Intel Xeon)."]}}